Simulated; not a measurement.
{"defect": "a vacancy of As", "passivant": "F", "place": "0.8 Å into the In₀.₅Ga₀.₅As from interface 1, the (001) interface of In₀.₅Ga₀.₅As under InP", "stack": "In₀.₅Ga₀.₅As on InP(001)", "series": ["the passivants of one As vacancy (at As100, a vacancy of As) in a stack of In₀.₅Ga₀.₅As on InP(001), by the passivant"], "model": "The clean cell has 192 atoms and is 11.8 × 11.8 Å in the plane. It repeats 19 Å of In₀.₅Ga₀.₅As and 16 Å of InP, with no vacuum. The cell is a coherent (001) superlattice of 19 Å of In₀.₅Ga₀.₅As and 16 Å of InP, with InP's r²SCAN lattice constant in the plane (a = 5.907 Å). The In₀.₅Ga₀.₅As is stretched by 0.3%. An alloy is ordered, so that each site's four neighbours have their sublattice's mean composition, and its band edges differ somewhat from a random one's. Both interfaces have In–As bonds. It was built from the ideal lattices, and r²SCAN relaxed its atoms and its period.", "method": "Plane-wave PAW DFT in our DFT code, with waves that fade out about a cutoff of 510 eV and end at 561, the one k-point (¼, ¼, ¼) and 0.01 eV of Gaussian smearing. The meta-GGA r²SCAN and the screened hybrid HSE06 each relaxed all the atoms, at a fixed lattice. The learned potential PET-MAD, which knows no charge, relaxed 70 starts of the bare defect and 42 with the passivant, and proposed their forms. Rough neutral single points, and then the relaxed states' orbitals, suggested which charges could be stable with the Fermi level between about -0.5 and 1.1 eV on HSE06's scale below. No charge past ±4 was tried, nor past ±2 in a cell that differs from the clean one only by an O atom or an added H. r²SCAN relaxed the likeliest forms, and any that were built by rule, with the charge +3, +2, +1, 0, −1, −2, −3 or −4 when bare and +2, +1 or 0 with the passivant. In each charge that the bare defect or the passivated one held, it also relaxed any new form among the lowest two that another learned potential found from those forms and 32 or more distortions. For the bare and the passivated defect that search had two rounds, whose starts and forms are counted together, repeats included. The second had more and other distortions, and handed up to twice as many forms to r²SCAN. HSE06 relaxed the lowest of them, and further starts. Each charge's lowest state was then solved again with a free spin and a search for lower electronic states. A charge counts only if it stays at the defect, and its periodic images are removed by this study's own solution of Komsa and Pasquarello's model for layered dielectrics. The single points are only of the charges that HSE06 holds. So small a cell can't show a shallow level. A layer's band edges are calculated apart, in the same functional on a k-mesh, and lined up by the potential at its inner atoms. They are the bulk material's, and lack a thin layer's confinement, though a monolayer's are those of the lone sheet. A crystal's have r²SCAN's shift from spin–orbit coupling, which nothing else has, and a glass's lie in the tails of its bands. No energy has vibrations or temperature.", "known_errors": "Against 10 measured activation energies of H₂'s reaction with dangling bonds and of the H's loss, with zero-point terms, HSE06 was 0.35 eV off on average (16% of their size). That missed our marks, but beat predicting no change between like cases. The others' mean misses were: HISS 0.36 eV (17%), r²SCAN 0.39 eV (18%). At the Si and Ge of a channel, its barriers counted from H₂ in the gas were on average 0.33 eV too low (21%), and its energies to free an H atom 0.48 eV too high (18%). Some of the measured barriers count from H₂ dissolved in the oxide, which could move that first error by 0.1 eV (6%) either way. Those are all in Si, SiGe, SiC or SiO₂, and no other material's, passivant's or step's energy was checked. r²SCAN's anharmonic X–H stretches were on average 2.6% from 12 measured ones, some of them on free surfaces. That failed our check, as it did no better between like cases than predicting no change. Against 10 measured levels of dangling bonds at Si and SiC under SiO₂, HSE06 was 0.58 eV off on average (28% of the gap). That failed our check, as it did no better between like cases than predicting no change. On Si its +1/0 levels were on average 0.31 eV too low (28%), and its 0/−1 levels 0.13 eV too high (12%). On SiC those of a C adatom over a second-layer C, which may not be the measured centre, were 2.01 eV too high (62%). Against 46 measured levels of main-group defects in bulk crystals, placed in the middle of such stacks' channels, HSE06 gave a value for 43, and was 0.13 eV off on average (7% of the gap). That missed our marks, but beat predicting no change between like cases. Against 24 measured levels of transition metals placed likewise, HSE06 was 0.18 eV off on average (13% of the gap). That passed our check. Against 7 measured valence offsets of heterojunctions, HSE06 was 0.12 eV off on average (23% of their size). That missed our marks, but beat predicting no change between like cases. HSE06's isotropic hyperfine couplings were a median of 22% from 9 measured ones. That missed our marks, but beat predicting no change between like cases. This stack's HSE06 barrier for holes from In₀.₅Ga₀.₅As into InP, as a mean over its interfaces, is 0.11 eV (33%) over the median of 3 laboratories' measurements. A 4×4 k-mesh moved r²SCAN's formation energies of seven defects by up to 0.03 eV (about 1%) in a stack on Si that is 12 Å wide, and a Si vacancy's by 0.18 eV (about 5%) in one of 11 Å. The search for forms had one round unless the method says two, and it can miss a lower one, above all in a glass. After one round, a harder search put some charge over 0.1 eV lower in r²SCAN in 18 of 70 random defects, by 0.55 eV on average (19% of those formation energies) and up to 1.3. After two, a third round did so in 8 of 50 others, by 0.47 eV on average (23% of those formation energies) and up to 1.0. A state with fewer than two unpaired electrons had our DFT code's light search for lower electronic states, and its standard one lowered none of 180 such states. In 139 defects, VASP's r²SCAN levels on the same structures differed by 0.02 eV on average (0.8% of the first layer's HSE06 gap). In 73 cases drawn at random, a wider search from another seed found a passivated form over 0.1 eV lower in r²SCAN for 21, by up to 3.44 eV (74% of its binding energy). In 69 cases, VASP's r²SCAN binding energy on the same structures differed by 0.03 eV on average (0.5%).", "notes": ["The lone interstitial: In HSE06's charge +1 it brings the new bonds As56–F193 and Ga63–F193. In HSE06's charge −1 it brings the new bond Ga80–F193.", "At a level outside the gap of In₀.₅Ga₀.₅As, one of the two charges would in time give its carrier to those bands. It stays at the defect here, since this thin cell's gap is wider or its own atoms hold it.", "With the passivant: In charge 0 it lies 1.9 Å into the In₀.₅Ga₀.₅As from interface 1, the (001) interface of In₀.₅Ga₀.₅As under InP.", "The interstitial F that some binding energies count from isn't at the named place in every charge. In HSE06 its charge −1 lies 6.5 Å into the In₀.₅Ga₀.₅As.", "Bare: In a separate study of the same states, a cell of twice the area moved HSE06's level −1/−2 by +0.18 eV (35% of the gap). So the levels aren't converged to better than that."], "conventions": "Edges, levels and orbitals count from each functional's own valence edge of In₀.₅Ga₀.₅As, where that layer comes nearest to the bare defect, though a lone interstitial inside that layer counts from the edge at its own place. A built-in field makes that edge vary with depth, which moves any energy that changes the charge. A binding energy is what it takes to remove the passivant, and a reaction energy is negative where passivation gives energy off. An energy at an edge or at mid-gap has the Fermi level there in In₀.₅Ga₀.₅As, and each defect in its lowest held charge. Atoms keep their numbers in the clean stack, added ones follow those, and z runs across the layers. Each near atom is at its periodic image nearest the defect, so a bond may cross the cell's edge. An IAO charge is an atom's charge in our DFT code's intrinsic atomic orbitals.", "band_edges_eV": {"HSE06": {"In₀.₅Ga₀.₅As": {"valence": 0.0, "conduction": 0.51}, "InP": {"valence": -0.46, "conduction": 0.86}}, "HISS": {"In₀.₅Ga₀.₅As": {"valence": 0.0, "conduction": 0.83}, "InP": {"valence": -0.5, "conduction": 1.2}}, "TASK": {"In₀.₅Ga₀.₅As": {"valence": 0.0, "conduction": 0.82}, "InP": {"valence": -0.47, "conduction": 1.31}}, "r²SCAN": {"In₀.₅Ga₀.₅As": {"valence": 0.0, "conduction": 0.19}, "InP": {"valence": -0.42, "conduction": 0.58}}, "G₀W₀ from HSE06, in the bulk crystal, on HSE06's scale, with no like correction to the defect's levels": {"known_error": "G₀W₀'s edges aren't shown to be better than the hybrids'. It has no vertex terms or vibrations, its gap of Si is 1.41 eV, or 26% over the 1.12 measured at room temperature, and a start from r²SCAN made seven crystals' gaps 6 to 15% narrower.", "In₀.₅Ga₀.₅As": {"valence": -0.54, "conduction": 0.13}, "InP": {"valence": -1.03, "conduction": 0.44}}}, "binding_energy_eV": {"against a free F atom": {"with both in charge +2": {"HSE06": 5.41, "HISS": 5.56, "r²SCAN": 5.6}, "with both in charge +1": {"HSE06": 4.34, "HISS": 4.5, "r²SCAN": 4.59}, "with both in charge 0": {"HSE06": 5.17, "HISS": 5.31, "r²SCAN": 5.4}, "at the valence edge": {"HSE06": 4.9, "HISS": 5.29, "r²SCAN": 4.95}, "at mid-gap": {"HSE06": 4.74, "HISS": 4.88, "r²SCAN": 5.05}, "at the conduction edge": {"HSE06": 5.0, "HISS": 5.28, "r²SCAN": 5.14}}, "against interstitial F, as found at one place 8.2 Å into the In₀.₅Ga₀.₅As": {"at the valence edge, where HSE06 gives that the charge +1": {"HSE06": 2.17, "r²SCAN": 1.87}, "at mid-gap, where HSE06 gives that the charge −1": {"HSE06": 1.99, "r²SCAN": 1.87}, "at the conduction edge, where HSE06 gives that the charge −1": {"HSE06": 1.99, "r²SCAN": 1.87}}}, "reaction_energy_at_mid-gap_eV": {"exchanging atoms with F₂ molecules": {"HSE06": -3.96, "HISS": -4.23, "r²SCAN": -4.19}, "from HF, giving off 1/2 H₂": {"HSE06": -1.06, "HISS": -1.19, "r²SCAN": -1.37}}, "effect on the gap of In₀.₅Ga₀.₅As": {"bare, it has the charge +1 across the gap, as a fixed charge or an ionised donor; with the passivant, it has a deep level in the gap": ["HSE06", "HISS"], "bare, it has a deep level in the gap; with the passivant, it has a deep level in the gap": ["TASK"], "bare, it has the charge +1 across the gap, as a fixed charge or an ionised donor; with the passivant, it is neutral across the gap": ["r²SCAN"]}, "lowest_held_charges_as_the_Fermi_level_rises_through_that_gap": {"bare": {"HSE06": ["+1"], "HISS": ["+1"], "TASK": ["+1", "−1"], "r²SCAN": ["+1"]}, "passivated": {"HSE06": ["+2", "0"], "HISS": ["+2", "0"], "TASK": ["+2", "0"], "r²SCAN": ["0"]}}, "charge_transition_levels_eV": {"bare": {"+3/+2, which are never the lowest together in HSE06": {"HSE06": -0.04, "HISS": 0.13, "TASK": -0.29, "r²SCAN": -0.31}, "+3/+1": {"HSE06": -0.27, "HISS": -0.07, "TASK": -0.51, "r²SCAN": -0.52}, "+2/+1, which are never the lowest together in HSE06": {"HSE06": -0.5, "HISS": -0.27, "TASK": -0.73, "r²SCAN": -0.73}, "+1/0, which are never the lowest together in HSE06": {"HSE06": 0.69, "HISS": 0.86, "TASK": 0.52, "r²SCAN": 0.45}, "+1/−1": {"HSE06": 0.63, "HISS": 0.86, "TASK": 0.51, "r²SCAN": 0.39}, "0/−1, which are never the lowest together in HSE06": {"HSE06": 0.57, "HISS": 0.86, "TASK": 0.49, "r²SCAN": 0.34}, "−2/−3": {"HSE06": 1.24, "HISS": 1.42, "TASK": 1.23, "r²SCAN": 0.96}}, "passivated": {"+2/+1, which are never the lowest together in HSE06": {"HSE06": 0.56, "HISS": 0.79, "TASK": 0.49, "r²SCAN": 0.28}, "+2/0": {"HSE06": 0.21, "HISS": 0.42, "TASK": 0.12, "r²SCAN": -0.04}, "+1/0, which are never the lowest together in HSE06": {"HSE06": -0.14, "HISS": 0.05, "TASK": -0.24, "r²SCAN": -0.36}}}, "agreement_of_the_functionals": {"spread_of_the_binding_energy_at_mid-gap": "0.31 eV, or 7% of HSE06's binding energy", "all_give_the_reaction_with_the_elements_one_sign": true}, "bare_at_mid-gap_in_HSE06": [{"charge": "+1", "net_spin_moment_mu_B": 0, "atoms": [{"atom": "Ga95", "bonds_angstrom": {"As103": 2.408, "As88": 2.409, "As83": 2.413}, "bond_angles_degrees": [117.3, 119.3, 119.3], "iao_charge": 0.23, "iao_charge_in_the_clean_stack": 0.11}, {"atom": "In107", "bonds_angstrom": {"P118": 2.561, "P115": 2.616, "As101": 2.671}, "bond_angles_degrees": [100.9, 104.6, 105.2], "iao_charge": 0.19, "iao_charge_in_the_clean_stack": 0.28}, {"atom": "In92", "bonds_angstrom": {"As102": 2.65, "As86": 2.701, "As84": 2.702}, "bond_angles_degrees": [99.4, 100.5, 103.0], "iao_charge": 0.16, "iao_charge_in_the_clean_stack": 0.25}, {"atom": "In112", "bonds_angstrom": {"P116": 2.542, "P120": 2.58, "As104": 2.656}, "bond_angles_degrees": [104.9, 107.7, 108.2], "iao_charge": 0.25, "iao_charge_in_the_clean_stack": 0.29}], "distances_across_the_defect_angstrom": {"In107–In92": 3.45, "In92–In112": 3.64, "In107–In112": 3.67, "Ga95–In92": 4.45, "Ga95–In107": 4.59, "Ga95–In112": 4.71}, "largest_move_of_a_host_atom_angstrom": {"within 5 Å": 0.58, "beyond": 0.14}, "localised_orbitals": [{"eV": 0.94, "spin": "both", "filling": 0.0, "share_on_the_near_atoms": 0.62, "largest_shares": {"In92": 0.18, "In112": 0.11, "In107": 0.07, "As86": 0.05}}, {"eV": 1.24, "spin": "both", "filling": 0.0, "share_on_the_near_atoms": 0.62, "largest_shares": {"In112": 0.13, "Ga95": 0.12, "In107": 0.09, "In92": 0.05}}, {"eV": 1.31, "spin": "both", "filling": 0.0, "share_on_the_near_atoms": 0.59, "largest_shares": {"Ga95": 0.12, "In107": 0.12, "In112": 0.06, "In92": 0.05}}], "included_correction_for_periodic_images_eV": 0.04}], "passivated_in_HSE06": [{"charge": "+2", "net_spin_moment_mu_B": 0, "atoms": [{"atom": "F193", "bonds_angstrom": {"In112": 2.226, "In107": 2.226}, "bond_angles_degrees": [133.5], "iao_charge": -0.56}], "new_bonds_angstrom": {"In107–F193": 2.23, "In112–F193": 2.23}, "largest_move_of_a_host_atom_angstrom": {"within 5 Å": 0.57, "beyond": 0.1}, "included_correction_for_periodic_images_eV": 0.11}, {"charge": "+1", "net_spin_moment_mu_B": 1, "atoms": [{"atom": "F193", "bonds_angstrom": {"Ga95": 1.926}, "iao_charge": -0.53}, {"atom": "In112", "bonds_angstrom": {"P116": 2.534, "P120": 2.548, "As104": 2.66}, "bond_angles_degrees": [108.5, 108.5, 112.0], "iao_charge": 0.27, "iao_charge_in_the_clean_stack": 0.29}], "new_bonds_angstrom": {"Ga95–F193": 1.93}, "largest_move_of_a_host_atom_angstrom": {"within 5 Å": 0.19, "beyond": 0.09}, "hirshfeld_spins": {"In112": 0.26, "In107": 0.21, "P116": 0.06, "P118": 0.05}, "hyperfine_couplings_MHz": [{"atom": "In112", "isotope": "In-115", "isotropic": 1053.2, "principal_values": [972.0, 978.3, 1209.4]}, {"atom": "In107", "isotope": "In-115", "isotropic": 717.9, "principal_values": [650.3, 656.1, 847.3]}, {"atom": "F193", "isotope": "F-19", "isotropic": 398.5, "principal_values": [366.3, 369.0, 460.2]}, {"atom": "P116", "isotope": "P-31", "isotropic": 61.5, "principal_values": [40.8, 43.1, 100.8]}], "localised_orbitals": [{"eV": 0.56, "spin": "down", "filling": 0.0, "share_on_the_near_atoms": 0.57, "largest_shares": {"In112": 0.19, "In107": 0.17, "F193": 0.08, "P116": 0.05}}], "included_correction_for_periodic_images_eV": 0.04}, {"charge": "0", "net_spin_moment_mu_B": 0, "atoms": [{"atom": "F193", "bonds_angstrom": {"Ga95": 1.917, "In92": 2.395}, "bond_angles_degrees": [152.1], "iao_charge": -0.53}], "new_bonds_angstrom": {"In92–F193": 2.39, "Ga95–F193": 1.92, "In107–In112": 3.08}, "largest_move_of_a_host_atom_angstrom": {"within 5 Å": 0.57, "beyond": 0.12}, "included_correction_for_periodic_images_eV": -0.01, "near_atoms_angstrom": {"F193": [0.0, 0.0, 0.0], "Ga95": [1.38, 1.19, -0.59], "In92": [-1.56, -1.77, -0.37], "In107": [-1.23, 0.71, 2.77], "In112": [0.94, -1.48, 2.76], "As83": [0.0, 2.76, -1.85], "As88": [2.8, -0.36, -1.83], "As86": [-3.17, -0.29, -1.78], "As84": [0.08, -3.22, -1.76], "In75": [-1.57, 1.2, -3.24], "As103": [2.7, 2.46, 1.12], "As101": [-2.91, 2.34, 1.27], "Ga80": [1.41, -1.77, -3.3], "As104": [2.6, -3.17, 1.28], "In91": [-1.58, 4.07, -0.2], "Ga93": [-4.48, 1.18, -0.26], "In90": [4.29, -1.79, -0.19]}}], "higher_forms_with_the_passivant": {"charge +2": {"HSE06": [{"eV_higher": 0.15, "net_spin_moment_mu_B": 0, "new_bonds_angstrom": {"Ga95–F193": 1.93}}], "r²SCAN": [{"eV_higher": 0.04, "net_spin_moment_mu_B": 0, "new_bonds_angstrom": {"In92–F193": 2.25, "In107–F193": 2.25}}, {"eV_higher": 0.17, "net_spin_moment_mu_B": 0, "new_bonds_angstrom": {"Ga95–F193": 1.96}}]}, "charge +1": {"HSE06": [{"eV_higher": 0.06, "net_spin_moment_mu_B": 1, "new_bonds_angstrom": {"In107–F193": 2.19, "In112–F193": 2.19}}], "r²SCAN": [{"eV_higher": 0.07, "net_spin_moment_mu_B": 1, "new_bonds_angstrom": {"In107–F193": 2.19, "In112–F193": 2.18}}]}, "charge 0": {"r²SCAN": [{"eV_higher": 0.24, "net_spin_moment_mu_B": 0, "new_bonds_angstrom": {"In92–In107": 3.09, "Ga95–F193": 1.92}}, {"eV_higher": 0.4, "net_spin_moment_mu_B": 0, "new_bonds_angstrom": {"In92–Ga95": 2.91, "In107–F193": 2.21, "In112–F193": 2.2}}, {"eV_higher": 0.57, "net_spin_moment_mu_B": 0, "new_bonds_angstrom": {"In92–F193": 2.23, "Ga95–In107": 2.99, "In112–F193": 2.23}}]}}, "run_times": ["r²SCAN relaxation in our DFT code, 31 runs (191 to 192 atoms): 85 to 1,488 s each on 16 vCPUs (AMD EPYC, AMD EPYC 9755, Intel Xeon, Intel Xeon 6975P-C).", "search of the defect's forms with the learned potential PET-MAD, 6 runs (191 to 193 atoms): 83 to 175 s each on 16 vCPUs (AMD EPYC, Intel Xeon).", "r²SCAN single point with a search for lower states in our DFT code, 8 runs (191 to 192 atoms): 123 to 374 s each on 32 vCPUs (AMD EPYC, Intel Xeon).", "r²SCAN rough single points on the proposed forms in our DFT code, 14 runs (191 to 193 atoms): 63 to 618 s each on 16 vCPUs (AMD EPYC, AMD EPYC 9755, Intel Xeon, Intel Xeon 6975P-C).", "r²SCAN relaxation in our DFT code, 23 runs (191 atoms): 198 to 1,430 s each on 32 vCPUs (AMD EPYC, AMD EPYC 9755, Intel Xeon).", "relaxations with a learned potential, and not DFT, 26 runs (191 to 193 atoms): 4 to 12 s each on one shared H100.", "HSE06 relaxation in our DFT code, 13 runs (191 to 192 atoms): 271 to 2,275 s each on 32 vCPUs (AMD EPYC, Intel Xeon).", "HSE06 single point with a search for lower states in our DFT code (192 atoms): 58 s on one H200.", "HSE06 single point with a search for lower states in our DFT code, 13 runs (191 to 193 atoms): 55 to 78 s each on one H100.", "HISS single point with a search for lower states in our DFT code, 11 runs (191 to 192 atoms): 71 to 101 s each on one H100.", "TASK single point with a search for lower states in our DFT code, 10 runs (191 to 192 atoms): 15 to 28 s each on one H100.", "TASK single point with a search for lower states in our DFT code (192 atoms): 143 s on 32 vCPUs (AMD EPYC).", "r²SCAN relaxation in our DFT code, 47 runs (192 to 193 atoms): 11 to 67 s each on one H100.", "r²SCAN single point with a search for lower states in our DFT code, 6 runs (192 to 193 atoms): 15 to 19 s each on one H100.", "HSE06 relaxation in our DFT code, 11 runs (192 to 193 atoms): 19 to 52 s each on one H100."]}